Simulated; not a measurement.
{"formula": "PuTe", "space_group": "Pm-3m", "property": "plasma frequency and Fermi velocity", "method": {"name": "r²SCAN+rVV10", "program": "The DFT code and BoltzTraP2 26.3.1", "known_error": "In our tests on 28 metals, its plasma frequencies missed the measured ones by 13% in the median and were mostly too high, most of all in the magnets Fe and FeSn, at 1.7 and 2.6 times the measured."}, "notes": ["BoltzTraP2 interpolated the bands from 140 irreducible k-points. The sums over the Fermi surface are at 300 K, without spin–orbit coupling. The plasma frequency is Drude's, unscreened. All electrons are taken to have one mean free path λ, which isn't calculated. Correlations that make electrons heavier are left out.", "In reality an actinide's 5f bands are much changed by spin–orbit coupling and by correlation, which are left out, so these figures are only a rough guide wherever those bands reach the Fermi level.", "These are the figures of the magnetic order that is given, and can change much with that order.", "The remaining notes are on the crystal's structure and ground state.", "A real form can lie above another if it is made at high pressure or temperature. DFT can also misrank two forms, as r²SCAN puts rutile above anatase, and hcp Co above bcc.", "A partly filled 5f shell has several states in r²SCAN, and a calculation can end in one that is up to 0.1 eV per atom above the lowest, with another gap and another ranking of the magnetic orders. In our tests, r²SCAN's volumes for metals with moments on plutonium ran from 6% too small to 10% too large.", "The ground state's moments on plutonium are the spins alone, without the orbital moments that spin–orbit coupling brings. The real moments on plutonium, and their order, may be quite different, and in many such metals they vanish.", "DFT can miss strong correlation in the 5f bands of plutonium, so the real states at the Fermi level may be quite different.", "r²SCAN+rVV10 can give a metal moments that are too large, or that the real one lacks, and can choose the wrong order."], "structure": {"cell": {"a": 3.807}, "sites": [["Pu", "1a", 0, 0, 0], ["Te", "1b", 0.5, 0.5, 0.5]], "relaxed_in": "r²SCAN+rVV10", "starting_structure": "a calculated one from the Materials Project"}, "values": {"plasma_frequency_eV": 2.02, "rms_fermi_velocity_1e5_m_per_s": 2.01, "resistivity_times_mean_free_path_1e-16_ohm_m2": 25.9, "spin_polarisation_of_current_percent": 100}, "ground_state": {"method": "r²SCAN+rVV10", "program": "dft", "energy_above_hull_meV_per_atom": 29, "magnetic_order": "ferromagnetic"}, "notes_on_the_results": {"notes": ["The mean plasma frequency is 2.02 eV for the majority spin and 0.01 eV for the minority spin, which add in squares. In these sums the two spins have 1.06 and 0.00 states per eV and atom. With one relaxation time, the current's spin polarisation is 100%, in favour of the majority spin.", "The remaining notes are on the crystal's structure and ground state.", "The crystal lies 29 meV per atom above another structure of this formula, a measured one (COD 1537643) in space group Fm-3m."]}, "run_times": {"this_property": ["r²SCAN+rVV10 single point with band energies, 3 runs (2 atoms, 6,912 k-points, spin-polarised): from 43 s (bands at 60 k-points) to 57 s (bands at 320 k-points) on 4 vCPUs (AMD EPYC), summing to 2.4 min.", "BoltzTraP2, band interpolation and Boltzmann transport, 2 runs (2 atoms, 7 bands): 8 s (60 irreducible k-points) and 9 s (140 irreducible k-points) on 4 vCPUs (AMD EPYC).", "Together these used 11 vCPU-minutes."]}}